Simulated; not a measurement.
{"film": "amorphous Hf₂Si₂O₅N₂", "guest": "Ru", "charge": "+1", "method": "Plane-wave PAW DFT in our DFT code, at Γ, in fixed periodic cells with one added atom of the guest. Many starts were proposed by a learned potential, and r²SCAN found every structure here, with a cutoff of 330 eV, coarse grids and a held total spin. Energies are single points at those structures, with a free spin and the program's search for lower electronic states, in r²SCAN, r²SCAN+rVV10 and PBEsol at 570 eV, and in HSE06 and DD-PBE0 at 510 eV. (The cutoffs are smooth, and the program's warnings quote their upper ends, 10% higher.) Another method may prefer another site, spin or path than r²SCAN's. DD-PBE0 is PBE0 with 1/ε∞ of exact exchange, here 0.27. A full shell with a wide gap was tested for a magnetic state only in r²SCAN. There is no spin–orbit coupling, and no thermal or zero-point term. A cell's highest filled and lowest empty Kohn–Sham levels are given where they lie at the guest, shifted for its images, which can put them outside the gap.", "cells": "The film is modelled by 6 periodic cells, with no surface, which were chosen from 12 for a low energy, a wide gap and few dangling bonds. First the learned potential PET-MAD-S 1.6 quenched them from the melt at a median rate of about 70 K/ps, with springs to keep hot anions from pairing. r²SCAN, in an earlier build of our DFT code, then aged each by keeping whichever of over 100 local disturbances lowered it, and r²SCAN+rVV10 relaxed it to zero stress. This record uses 2 of them.", "check_against_measurements": "This film and charge haven't been checked. In the method's main check, which it missed, singly charged ions' barriers in SiO₂ and As₂Se₃ were about a quarter too low. Six looser comparisons were from 56% too low to 31% too high, and four disputed or doubtful measurements were missed by factors of 2 to 9.", "known_errors": "Cells' barriers scatter by a median 21% of their mean. A missed chain leaves a barrier too high, and a missed site too low. Searched twice as hard from another seed, 11 barriers under 2.8 eV moved by a mean of 7% (37% at worst). Higher ones are usually too high: 11 moved by a mean of 12% (39% at worst), mostly downwards. The RPA, at r²SCAN's structures, differed from 113 full shells' barriers by a mean of 4%, and VASP's r²SCAN from 14 barriers by 1%. In cells four times as large, 9 barriers at charge +1 moved by a mean of 1.4%, and 3 other saddles weren't found again. Real films have rarer and deeper traps, and other defects, than a few small cells do.", "film_alone": {"atoms_in_a_cell": {"Hf": 20, "N": 20, "O": 50, "Si": 20}, "density_g_per_cm3": 6.31, "r²SCAN_permittivity_at_Γ_as_a_median_of_three_cells": {"static": 11.9, "optical": 3.76}, "gap_at_Γ_eV": {"r²SCAN": 3.48, "r²SCAN+rVV10": 3.44, "PBEsol": 3.03, "HSE06": 4.38, "DD-PBE0": 5.3}}, "definitions": "A cell's barrier is the highest top on the lowest chain of hops found that takes the guest from its lowest site to a site at least 10 Å away, and counts from the lowest site. The search, in r²SCAN, pulled the guest from the low sites in many directions, ran elastic bands between some of them, converged the saddles that mattered, and relaxed to both sides of each. The other methods were run only at the first site and r²SCAN's one or two highest tops, so they can miss their own highest. It's that atom's own barrier, with no field and no other defect. The charge is the whole cell's, and the barrier has no correction for its images. The film's strain energy is that of its atoms as they stand, with the guest taken away, over the untouched film. Its lasting change compares the last site with the first, each emptied and relaxed. Two of the film's atoms count as bonded up to 0.33 Å over their covalent radii's sum, unless both are Si, Ge, B or P and they share two or more N, O or C neighbours. A bond is listed as broken or made only if their distance also changes by over 0.5 Å, and a metal's contacts with metals, Si or Ge aren't listed.", "this_charge's_mean_energy_over_the_stablest_at_mid-gap_eV": {"r²SCAN": 0.0, "HSE06": 0.0}, "methods_spread_percent_of_r²SCAN's": 5, "methods_agree_on_the_cells'_order": true, "rates": {"about": "log₁₀ of the rate a second of such a move, from each method's mean barrier, with an assumed prefactor of 10¹³ a second, no field, and the film and the charge unchanged. An error of 0.2 eV is 1.5 powers of ten at 400 °C.", "100 °C": {"r²SCAN": -18.3, "r²SCAN+rVV10": -18.1, "PBEsol": -18.7, "HSE06": -19.5, "DD-PBE0": -19.3, "r²SCAN's_slowest_and_fastest_cells": [-23.0, -13.7]}, "400 °C": {"r²SCAN": -4.4, "r²SCAN+rVV10": -4.2, "PBEsol": -4.6, "HSE06": -5.0, "DD-PBE0": -4.9, "r²SCAN's_slowest_and_fastest_cells": [-6.9, -1.8]}}, "by_cell": {"cell 1": {"search": "12 paths that a learned potential proposed, 594 pulls and 24 bands met 199 sites and 72 converged saddles, in 18,950 force calls, of which the last 3,989 gained little or nothing.", "r²SCAN": {"first_site": {"film's_bonds_changed": {"broken": {"Hf–O": 1}}, "neighbours_Å": "O 2.09, O 2.12, N 2.13, O 2.18, Hf 2.65", "guest's_Bader_charge_e": 0.7, "cell's_moment_μB": 1.0, "guest's_Hirshfeld_moment_μB": 0.92, "highest_filled_level": {"over_the_film's_valence_edge_eV": 0.82, "share_on_the_guest": 0.7}, "lowest_empty_level": {"over_the_film's_valence_edge_eV": 2.16, "share_on_the_guest": 0.76}, "film's_strain_energy_eV": 1.18, "atoms_within_3.6_Å_of_the_guest_xyz": "O -0.48 -0.98 -1.78; O 0.53 0.90 1.85; N 1.79 0.49 -1.06; O -1.79 -0.82 0.94; Hf 0.06 -2.58 -0.61; Hf -0.97 -0.29 2.69; O -2.44 1.31 -0.78; Si 1.81 1.91 1.97; O 2.01 -2.41 -1.04; O -0.45 2.77 -1.88; O 0.99 -2.95 1.30; Hf 1.95 -1.01 -2.62; Hf 1.38 2.08 -2.35; Si -2.72 -2.06 0.40; Si 3.23 1.12 -0.39; N 3.10 1.09 1.28"}, "highest_top": {"distance_from_the_lowest_site_Å": 6.8, "film's_bonds_changed_since_then": {"broken": {"Hf–O": 6, "Hf–N": 4}, "made": {"Hf–O": 5, "Hf–N": 2}}, "neighbours_Å": "O 1.96, O 2.01, N 2.07, Hf 2.69, O 2.70", "guest's_Bader_charge_e": 0.6, "cell's_moment_μB": 1.0, "guest's_Hirshfeld_moment_μB": 0.75, "highest_filled_level": {"over_the_film's_valence_edge_eV": 0.74, "share_on_the_guest": 0.73}, "lowest_empty_level": {"over_the_film's_valence_edge_eV": 1.9, "share_on_the_guest": 0.59}, "film's_strain_energy_eV": 3.88, "atoms_within_3.6_Å_of_the_guest_xyz": "O 1.88 0.13 0.56; O -1.52 -0.94 0.91; N -1.49 0.75 -1.22; Hf 1.04 1.58 1.88; Hf -1.67 2.03 0.54; O -0.11 -2.05 -1.75; Hf -2.07 -1.39 -1.06; N 0.48 -0.23 2.87; O 0.17 2.94 0.46; O 0.17 0.24 -3.20; Si -1.07 1.21 -2.87; Hf -1.11 -1.56 2.80; O -0.96 2.01 2.57; Hf 3.14 -1.46 0.96"}, "hops": [{"top_eV": 2.24, "neighbours_at_the_top_Å": "O 2.11, N 2.13, O 2.22, O 2.32, O 2.64, N 2.66", "next_site_eV": 1.72, "neighbours_there_Å": "O 2.03, N 2.05, O 2.13, N 2.35, O 2.71, Hf 2.81", "guest_moves_Å": 6.3, "film's_largest_move_Å": 2.0, "lesser_sites_passed": 5}, {"top_eV": 2.66, "neighbours_at_the_top_Å": "O 1.96, O 2.01, N 2.07, Hf 2.69, O 2.70", "next_site_eV": 0.99, "neighbours_there_Å": "O 2.02, O 2.06, N 2.07, O 2.14, Hf 2.65", "guest_moves_Å": 2.0, "film's_largest_move_Å": 2.0, "lesser_sites_passed": 3}, {"top_eV": 1.94, "top_is": "the highest point of a pull or a band, as no saddle converged", "neighbours_at_the_top_Å": "O 2.02, O 2.06, N 2.32, O 2.33, O 2.42, Hf 2.56, Si 2.57, Hf 2.68", "next_site_eV": 0.63, "neighbours_there_Å": "O 2.10, O 2.13, N 2.27, N 2.31", "guest_moves_Å": 2.6, "film's_largest_move_Å": 0.4, "lesser_sites_passed": 1}, {"top_eV": 1.5, "neighbours_at_the_top_Å": "O 2.09, O 2.13, N 2.24, N 2.30", "next_site_eV": 0.45, "neighbours_there_Å": "O 2.11, O 2.15, N 2.16, N 2.27", "guest_moves_Å": 0.1, "film's_largest_move_Å": 1.4}, {"top_eV": 1.63, "neighbours_at_the_top_Å": "N 2.00, O 2.07, Si 2.19, O 2.20, N 2.43, N 2.68", "next_site_eV": 1.06, "neighbours_there_Å": "N 1.99, O 2.09, N 2.10, Si 2.30, N 2.41", "guest_moves_Å": 3.2, "film's_largest_move_Å": 0.6, "lesser_sites_passed": 3}, {"top_eV": 1.85, "neighbours_at_the_top_Å": "O 2.09, N 2.12, O 2.32, N 2.52, O 2.63", "next_site_eV": 1.71, "neighbours_there_Å": "O 2.04, O 2.31, N 2.33, O 2.38", "guest_moves_Å": 2.3, "film's_largest_move_Å": 0.8, "lesser_sites_passed": 1}], "film's_bonds_changed_at_the_end": {"broken": {"Si–N": 1, "Si–O": 1}, "made": {"Si–N": 1, "Si–O": 1}}, "lasting_change_in_the_film_eV": 0.71}}, "cell 2": {"search": "8 paths that a learned potential proposed, 248 pulls and 20 bands met 105 sites and 19 converged saddles, in 9,138 force calls, of which the last 3,881 gained little or nothing.", "r²SCAN": {"lowest_site": {"film's_bonds_changed": {"broken": {"Hf–N": 2, "Hf–O": 3}, "made": {"Hf–O": 3, "Hf–N": 1}}, "neighbours_Å": "N 2.06, O 2.16, N 2.18, O 2.28, O 2.29, Hf 2.73", "guest's_Bader_charge_e": 0.58, "cell's_moment_μB": 1.0, "guest's_Hirshfeld_moment_μB": 0.77, "highest_filled_level": {"over_the_film's_valence_edge_eV": 0.46, "share_on_the_guest": 0.48}, "lowest_empty_level": {"over_the_film's_valence_edge_eV": 2.14, "share_on_the_guest": 0.59}, "film's_strain_energy_eV": 1.99, "atoms_within_3.6_Å_of_the_guest_xyz": "N 1.63 -0.31 -1.23; O -1.88 -0.05 1.07; N 0.43 2.13 0.14; O -1.39 -0.35 -1.78; O -0.51 -2.17 0.50; Hf -0.48 -0.67 2.61; Hf 1.89 1.60 -1.38; Hf -2.15 1.89 0.68; Si 0.66 2.25 1.86; Hf -1.56 -2.35 -1.37; N -0.90 1.95 2.48; Hf -1.48 1.30 -2.87; O 1.90 1.42 2.58; O 0.41 2.42 -2.51; O 0.24 -2.91 -1.98"}, "highest_top": {"distance_from_the_lowest_site_Å": 5.0, "film's_bonds_changed_since_then": {"broken": {"Hf–O": 3, "Hf–N": 1}, "made": {"Hf–N": 2, "Hf–O": 3}}, "neighbours_Å": "N 2.12, O 2.18, O 2.23, O 2.60, O 2.64, Hf 2.70", "guest's_Bader_charge_e": 0.67, "cell's_moment_μB": 1.0, "guest's_Hirshfeld_moment_μB": 0.94, "highest_filled_level": {"over_the_film's_valence_edge_eV": 0.41, "share_on_the_guest": 0.63}, "lowest_empty_level": {"over_the_film's_valence_edge_eV": 1.67, "share_on_the_guest": 0.63}, "film's_strain_energy_eV": 0.94, "atoms_within_3.6_Å_of_the_guest_xyz": "N -0.59 -1.24 1.62; O 1.76 -0.67 -1.11; O -2.22 0.16 0.08; O -0.85 0.15 -2.45; O 1.04 1.74 -1.68; Hf 0.17 -1.74 -2.06; Si -2.16 -0.53 1.61; O -0.58 2.53 1.00; Si 2.35 0.81 -1.55; Si -0.38 1.76 -2.46; Hf 0.18 -3.03 1.06; O 1.97 2.06 1.77; O 2.15 -2.54 1.02; N -0.27 -3.39 -0.90; O 3.05 -0.36 1.72; O -1.15 2.96 -1.62"}, "hops": [{"top_eV": 1.79, "neighbours_at_the_top_Å": "N 1.98, O 2.16, O 2.21, O 2.38, Hf 2.74", "next_site_eV": 0.98, "neighbours_there_Å": "N 1.97, N 2.12, O 2.19, N 2.59, Hf 2.75", "guest_moves_Å": 2.0, "film's_largest_move_Å": 1.2, "lesser_sites_passed": 2}, {"top_eV": 1.63, "neighbours_at_the_top_Å": "N 2.08, N 2.31, N 2.37, O 2.48, O 2.51, Hf 2.68, Hf 2.81", "next_site_eV": 0.85, "neighbours_there_Å": "O 2.08, N 2.12, N 2.24, O 2.43, Hf 2.69", "guest_moves_Å": 1.8, "film's_largest_move_Å": 1.6, "lesser_sites_passed": 1}, {"top_eV": 1.98, "neighbours_at_the_top_Å": "N 2.12, O 2.18, O 2.23, O 2.60, O 2.64, Hf 2.70", "next_site_eV": 0.94, "neighbours_there_Å": "N 2.10, O 2.14, O 2.18", "guest_moves_Å": 4.4, "film's_largest_move_Å": 1.5, "lesser_sites_passed": 4}, {"top_eV": 1.48, "neighbours_at_the_top_Å": "O 2.19, O 2.23, O 2.25, N 2.38, O 2.51, Hf 2.73", "next_site_eV": 0.95, "neighbours_there_Å": "O 2.08, O 2.09, O 2.15, O 2.20", "guest_moves_Å": 1.5, "film's_largest_move_Å": 0.3}, {"top_eV": 1.68, "neighbours_at_the_top_Å": "O 2.10, O 2.12, O 2.29, O 2.30, N 2.36, Hf 2.62, O 2.63", "next_site_eV": 0.83, "neighbours_there_Å": "O 2.08, N 2.14, O 2.22, O 2.24, O 2.29, O 2.48, Hf 2.59", "guest_moves_Å": 1.3, "film's_largest_move_Å": 0.8}, {"top_eV": 1.91, "neighbours_at_the_top_Å": "O 2.07, O 2.08, N 2.37, O 2.53, Hf 2.71", "next_site_eV": 0.66, "neighbours_there_Å": "O 2.12, O 2.13, N 2.24, N 2.42, N 2.50, Hf 2.69", "guest_moves_Å": 3.4, "film's_largest_move_Å": 0.6, "lesser_sites_passed": 1}], "film's_bonds_changed_at_the_end": {"broken": {"Hf–O": 3, "Hf–N": 1}, "made": {"Hf–N": 2, "Hf–O": 3}}, "lasting_change_in_the_film_eV": -0.62}}}, "doubts": ["Some of these results are doubtful; see the notes after them."], "notes_on_the_results": {"doubts": ["In cell 1 the guest leaves the film damaged, so a lower way probably exists, which may be a collective one.", "At the highest top in cell 2, the state in HSE06 and DD-PBE0 has a moment of about 3 μB, but the structure was found with 1.", "In cell 2 the single points put the barrier far from the search's own, so an electronic state probably differs."]}, "run_times": ["further relaxations at one charge, in r²SCAN at the searches' cutoff, in our DFT code, 2 runs (111 atoms): 160 to 196 s each on one H200.", "a stretch of the search for hops, in r²SCAN at the searches' cutoff, in our DFT code, 2 runs (111 atoms): 1,081 to 1,352 s each on one H200.", "searches for saddles and their ends with a learned potential, and not DFT, 4 runs (111 atoms): 627 to 719 s each on one shared H100.", "saddles from proposed paths, in r²SCAN at the searches' cutoff, in our DFT code, 2 runs (111 atoms): 366 to 648 s each on one H200.", "a stretch of the search for hops, in r²SCAN at the searches' cutoff, in our DFT code, 10 runs (111 atoms): 4 to 11,453 s each on 16 vCPUs (AMD EPYC, AMD EPYC 9755, Intel Xeon).", "bands that could complete a lower chain, in r²SCAN at the searches' cutoff, in our DFT code, 3 runs (111 atoms): 83 to 175 s each on one H100.", "a stretch of the search for hops, in r²SCAN at the searches' cutoff, in our DFT code, 2 runs (111 atoms): 1,578 to 1,760 s each on one H100.", "single points in r²SCAN, with the search for lower states, in our DFT code, 8 runs (110 to 111 atoms): 179 to 1,571 s each on 8 vCPUs (AMD EPYC, AMD EPYC 9755, Intel Xeon, Intel Xeon 6975P-C).", "single points in r²SCAN, then r²SCAN+rVV10, then PBEsol, with the search for lower states, in our DFT code, 5 runs (111 atoms): 364 to 555 s each on 8 vCPUs (AMD EPYC, AMD EPYC 9755, Intel Xeon).", "single points in HSE06, then DD-PBE0, with the search for lower states, in our DFT code, 4 runs (111 atoms): 811 to 1,413 s each on 16 vCPUs (AMD EPYC).", "single points in HSE06, then DD-PBE0, with the search for lower states, in our DFT code (111 atoms): 43 s on one H100.", "relaxations of the film with the guest taken out, in r²SCAN at the searches' cutoff, in our DFT code, 2 runs (110 atoms): 593 to 1,051 s each on 4 vCPUs (AMD EPYC 9755, Intel Xeon)."]}